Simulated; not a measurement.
{"formula": "PbCdGeO5", "space_group": "C2/c", "property": "band gap", "method": {"name": "HSE06, without phonons or spin–orbit coupling, but for the values that name the coupling", "program": "dft", "known_error": "In our tests on 31 oxides and halides of Zn, Cd, Ga, In, Ge, Sn or Sb, HSE06's gap was nearly always narrower than the measured one, by 0.55 eV on average."}, "notes": ["The change that spin–orbit coupling makes to the gap is from HSE06 made self-consistent with it.", "Coordinates of k are in the reciprocal axes of the conventional cell."], "values": {"band_gap_eV": 2.26, "gap_type": "indirect", "valence_top_at": "zone-boundary point k = (0.5, 0.5, 0)", "conduction_bottom_at": "Γ", "least_direct_gap_eV": 2.32, "least_direct_gap_at": "Γ", "band_gap_with_spin_orbit_eV": 2.27, "least_direct_gap_with_spin_orbit_eV": 2.33}, "structure": {"cell": {"a": 6.891, "b": 9.118, "c": 7.487, "beta": 113.32}, "sites": [["Pb", "4a", 0, 0, 0], ["Cd", "4e", 0, 0.34, 0.25], ["Ge", "4e", 0, 0.6783, 0.25], ["O", "4e", 0, 0.1012, 0.25], ["O", "8f", 0.1282, 0.211, 0.6381], ["O", "8f", 0.166, 0.4466, 0.9229]], "relaxed_in": "r²SCAN", "starting_structure": "a calculated one from the Alexandria database"}, "ground_state": {"method": "r²SCAN", "program": "dft", "energy_above_hull_meV_per_atom": 27, "band_gap_eV": 1.32, "band_gap_with_spin_orbit_eV": 1.33, "magnetic_order": "none"}, "run_times": {"this_property": ["HSE06 single point with band energies, 2 runs (16 atoms): 8 s (3×3×3 k-mesh, bands at 1 k-point) and 52 s (84 k-points, bands at 4 k-points) on 16 vCPUs.", "HSE06+SOC single point with band energies (16 atoms, 3×3×3 k-mesh, bands at 1 k-point): 3.4 min on 16 vCPUs (Intel Xeon).", "Together these used 71 vCPU-minutes."]}}